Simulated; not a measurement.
{"formula": "BaBiNbO6", "space_group": "P-31c", "property": "orbital make-up of the electronic states", "method": {"name": "r²SCAN, with Löwdin's projections of the states", "program": "our DFT code", "known_error": "In our tests on 61 crystals, our DFT code and VASP agreed within 0.05 eV on a centre and 1 point on a share nine times in ten, but another choice of orbitals often changes a share by 10 to 60% of itself, and typically moves a centre by 0.1 eV, or by 0.3 for an early metal's d and 0.7 for a metal's p."}, "notes": ["Our DFT code projects the states on free atoms' orbitals, made orthogonal by Löwdin's method, and our own script averages over energy, so counts and shares are approximate.", "A shell's centre is the mean energy of the middle 80% of its filled states, over all its element's atoms, and its marks are the means around their 10% and 90% points. Its count includes its share of the bonds, so a formally empty shell has one too.", "What a shell has below the lowest energy that is counted, as in the 2s bands of N, O and F, is left out, so its count can be short.", "Energies are from the valence-band top, and states are counted down to −12 eV, or −17 for Ba 5p and Bi 6s. A shell may have gaps between its marks, so its centre is a mean and needn't be a level. Weight in a distant band can pull a mark far out, and the centre too.", "The shares of the highest filled and the lowest empty state are means over any states that are degenerate with them. Those within 0.3 eV can differ, since a flatter band nearby can outweigh that state.", "The rest of the states lies in shells that aren't named, such as most elements' outer s, or in no orbital, as between the atoms. Most metals' empty p shells aren't projected on, so their neighbours' counts and shares take in part of that weight.", "The empty d shell of Ba is projected on for the shares, and not for the counts.", "The d shell of Ba is wide enough to take in part of the neighbours' states, so its weight in the filled states can be too high.", "These states are calculated without spin–orbit coupling, which would split Ba 5p and Bi 6p.", "The remaining notes are on the crystal's structure and ground state.", "The gap in r²SCAN is typically 20 to 30% too narrow, by our tests."], "values": {"filled_shells": {"Ba 5p": {"electrons_per_atom": 6.0, "centre_eV": -9.8, "lower_mark_eV": -9.9, "upper_mark_eV": -9.1}, "Bi 6s": {"electrons_per_atom": 1.0, "centre_eV": -8.04, "lower_mark_eV": -8.5, "upper_mark_eV": -6.4}, "Bi 6p": {"electrons_per_atom": 1.0, "centre_eV": -3.61, "lower_mark_eV": -4.2, "upper_mark_eV": -1.6}, "Nb 4d": {"electrons_per_atom": 2.5, "centre_eV": -2.96, "lower_mark_eV": -4.2, "upper_mark_eV": -1.4}, "O 2p": {"electrons_per_atom": 5.0, "centre_eV": -1.55, "lower_mark_eV": -4.0, "upper_mark_eV": -0.2}}, "shares_within_0.3_eV_of_the_valence_band_top_percent": {"O 2p": 96, "Ba 5d": 1, "the rest": 3}, "shares_within_0.3_eV_of_the_conduction_band_bottom_percent": {"O 2p": 39, "Bi 6s": 24, "Nb 4d": 24, "Ba 5d": 1, "the rest": 12}, "shares_of_the_highest_filled_state_percent": {"O 2p": 97, "the rest": 2}, "shares_of_the_lowest_empty_state_percent": {"O 2p": 35, "Nb 4d": 24, "Bi 6s": 23, "Ba 5d": 2, "the rest": 16}}, "structure": {"cell": {"a": 5.521, "c": 11.337}, "sites": [["Ba", "2b", 0, 0, 0], ["Bi", "2c", "1/3", "2/3", 0.25], ["Nb", "2d", "2/3", "1/3", 0.25], ["O", "12i", 0.0138, 0.3982, 0.6489]], "relaxed_in": "r²SCAN", "starting_structure": "a calculated one from the Alexandria database"}, "ground_state": {"method": "r²SCAN", "program": "our DFT code", "energy_above_hull_meV_per_atom": 62, "magnetic_order": "none"}, "notes_on_the_results": {"notes": ["The highest energy at which Ba 5p holds most of the states is −9.70 eV, and the next band begins 1.35 eV above that."]}, "run_times": {"this_property": ["Our DFT code, r²SCAN single point with density of states, 2 runs (18 atoms, 108 k-points, 720-point k-mesh for the density of states): 19 to 24 s each on 16 vCPUs (AMD EPYC).", "Of these, the runs added for the analysis of the shells (methods run: r²SCAN) used 6.4 vCPU-minutes.", "Of these, the runs added for the analysis of the band edges (methods run: r²SCAN) used 5.1 vCPU-minutes.", "A calculation may also rest on runs that weren't added for it."]}}